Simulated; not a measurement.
{"formula": "Ca3PdZn2", "space_group": "Pnma", "property": "Bader charges", "method": {"name": "r²SCAN, with Bader's analysis of the density", "program": "our DFT code", "known_error": "In our tests on over 100 crystals, our DFT code's and VASP's mean charges of an element differed by 0.01 e in the median, and by about 0.3 e at most, in perchlorates, where our DFT code's match a calculation with all the electrons."}, "notes": ["Sites are numbered by element in the order of the structure's list, and are given only where an element's atoms differ by 0.05 e or more.", "A Bader charge is not an oxidation state: in a salt it's usually smaller, and in an alloy it also counts how the atoms share the space.", "Our own script averages the atoms' charges, and gives any maximum of the density on a bond between two like atoms of a non-metal or metalloid to those atoms.", "Electrons between the atoms, as in an electride, count as an atom's unless the density has a maximum there."], "values": {"mean_charges_e": {"Ca": 1.31, "Pd": -1.55, "Zn": -1.19}, "charges_of_unlike_sites_e": {"Zn1": -1.46, "Zn2": -0.92}, "mean_basin_volumes_Å3": {"Ca": 16.8, "Pd": 31.9, "Zn": 36.8}}, "structure": {"cell": {"a": 12.041, "b": 4.314, "c": 12.014}, "sites": [["Ca", "4c", 0.0526, 0.25, 0.1244], ["Ca", "4c", 0.2189, 0.25, 0.7968], ["Ca", "4c", 0.3841, 0.25, 0.0547], ["Pd", "4c", 0.1239, 0.25, 0.3708], ["Zn", "4c", 0.2995, 0.25, 0.4942], ["Zn", "4c", 0.4774, 0.25, 0.8116]], "relaxed_in": "r²SCAN", "starting_structure": "a calculated one from the Alexandria database"}, "ground_state": {"method": "r²SCAN", "program": "our DFT code", "energy_above_hull_meV_per_atom": 16, "magnetic_order": "none"}, "run_times": {"this_property": ["Our DFT code, r²SCAN single point with Bader charges (24 atoms, 144 k-points): 47 s on 16 vCPUs (Intel Xeon)."]}}